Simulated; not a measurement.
{"formula": "C14H20N2O3S", "space_group": "P-1", "property": "orbital make-up of the electronic states", "method": {"name": "r²SCAN+rVV10, with Löwdin's projections of the states", "program": "our DFT code", "known_error": "In our tests on 61 crystals, our DFT code and VASP agreed within 0.05 eV on a centre and 1 point on a share nine times in ten, but another choice of orbitals often changes a share by 10 to 60% of itself, and typically moves a centre by 0.1 eV, or by 0.3 for an early metal's d and 0.7 for a metal's p."}, "notes": ["Our DFT code projects the states on free atoms' orbitals, made orthogonal by Löwdin's method, and our own script averages over energy, so counts and shares are approximate.", "A shell's centre is the mean energy of the middle 80% of its filled states, over all its element's atoms, and its marks are the means around their 10% and 90% points. Its count includes its share of the bonds, so a formally empty shell has one too.", "What a shell has below the lowest energy that is counted, as in the 2s bands of N, O and F, is left out, so its count can be short.", "Energies are from the valence-band top, and states are counted down to −12 eV. A shell may have gaps between its marks, so its centre is a mean and needn't be a level. Weight in a distant band can pull a mark far out, and the centre too.", "The shares of the highest filled and the lowest empty state are means over any states that are degenerate with them. Those within 0.3 eV can differ, since a flatter band nearby can outweigh that state.", "The rest of the states lies in shells that aren't named, such as most elements' outer s, or in no orbital, as between the atoms.", "The remaining notes are on the crystal's structure and ground state.", "In a crystal of molecules, the gap in r²SCAN+rVV10 was typically 35 to 45% narrower than by G₀W₀ in our tests."], "structure": {"cell": {"a": 6.533, "b": 10.461, "c": 10.923, "alpha": 101.83, "beta": 101.16, "gamma": 92.02}, "sites": [["C", "2i", 0.0023, 0.3446, 0.4244], ["C", "2i", 0.0259, 0.1067, 0.4081], ["C", "2i", 0.0352, 0.2169, 0.3344], ["C", "2i", 0.0985, 0.7562, 0.198], ["C", "2i", 0.1365, 0.8119, 0.7864], ["C", "2i", 0.1158, 0.8581, 0.1359], ["C", "2i", 0.238, 0.7546, 0.3115], ["C", "2i", 0.2525, 0.2323, 0.304], ["C", "2i", 0.2715, 0.9607, 0.1875], ["C", "2i", 0.289, 0.1802, 0.1678], ["C", "2i", 0.397, 0.8543, 0.361], ["C", "2i", 0.4156, 0.9565, 0.2993], ["C", "2i", 0.44, 0.2204, 0.9879], ["C", "2i", 0.4438, 0.5024, 0.7682], ["H", "2i", -0.0216, 0.6766, 0.1566], ["H", "2i", 0.0129, 0.4286, 0.3811], ["H", "2i", 0.0093, 0.8611, 0.0474], ["H", "2i", 0.0256, 0.0096, 0.3485], ["H", "2i", 0.1183, 0.8877, 0.5551], ["H", "2i", 0.1306, 0.7369, 0.8422], ["H", "2i", 0.127, 0.9075, 0.8473], ["H", "2i", 0.1528, 0.6648, 0.5536], ["H", "2i", 0.1188, 0.3612, 0.5135], ["H", "2i", 0.156, 0.1205, 0.4902], ["H", "2i", 0.2251, 0.6747, 0.3594], ["H", "2i", 0.2883, 0.8124, 0.7585], ["H", "2i", 0.32, 0.1826, 0.9022], ["H", "2i", 0.3226, 0.5257, 0.8233], ["H", "2i", 0.4187, 0.5422, 0.6823], ["H", "2i", 0.4557, 0.3968, 0.7451], ["H", "2i", 0.4642, 0.8585, 0.9916], ["H", "2i", 0.4589, 0.9667, 0.6632], ["H", "2i", 0.507, 0.8516, 0.4483], ["H", "2i", 0.4641, 0.6995, 0.0276], ["O", "2i", 0.1562, 0.4407, 0.2133], ["O", "2i", 0.2781, 0.4737, 0.0195], ["O", "2i", 0.4072, 0.2769, 0.3852], ["N", "2i", 0.2908, 0.0584, 0.1194], ["N", "2i", 0.3449, 0.2683, 0.0985], ["S", "2i", 0.3128, 0.4282, 0.1364]], "relaxed_in": "r²SCAN+rVV10", "starting_structure": "a measured one from the Crystallography Open Database"}, "values": {"filled_shells": {"C 2p": {"electrons_per_atom": 2.9, "centre_eV": -4.89, "lower_mark_eV": -8.8, "upper_mark_eV": -1.7}, "H 1s": {"electrons_per_atom": 0.6, "centre_eV": -5.11, "lower_mark_eV": -8.6, "upper_mark_eV": -2.9}, "O 2p": {"electrons_per_atom": 4.7, "centre_eV": -4.16, "lower_mark_eV": -7.4, "upper_mark_eV": -1.9}, "N 2p": {"electrons_per_atom": 3.3, "centre_eV": -4.23, "lower_mark_eV": -9.0, "upper_mark_eV": -0.7}, "S 3p": {"electrons_per_atom": 1.3, "centre_eV": -7.34, "lower_mark_eV": -8.9, "upper_mark_eV": -4.9}}, "shares_within_0.3_eV_of_the_valence_band_top_percent": {"C 2p": 56, "N 2p": 26, "O 2p": 11, "H 1s": 1, "the rest": 5}, "shares_within_0.3_eV_of_the_conduction_band_bottom_percent": {"C 2p": 58, "O 2p": 24, "N 2p": 11, "H 1s": 2, "the rest": 6}, "shares_of_the_highest_filled_state_percent": {"C 2p": 55, "N 2p": 27, "O 2p": 12, "H 1s": 1, "the rest": 6}, "shares_of_the_lowest_empty_state_percent": {"C 2p": 57, "O 2p": 23, "N 2p": 11, "H 1s": 2, "the rest": 6}}, "ground_state": {"method": "r²SCAN+rVV10", "program": "our DFT code", "energy_above_hull_meV_per_atom": 197, "magnetic_order": "none"}, "notes_on_the_results": {"notes": ["The remaining notes are on the crystal's structure and ground state.", "Its volume ends 8% smaller than in the measured structure from which it began. The calculation leaves out thermal and zero-point expansion."]}, "run_times": {"this_property": ["Our DFT code, r²SCAN+rVV10 single point with density of states (80 atoms, 36 k-points, 324-point k-mesh for the density of states): 7.5 min on 16 vCPUs (Intel Xeon)."]}}